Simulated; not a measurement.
{"title": "A matched pair for the selective deposition of Ru: Ru(dmbd)(CO)₃, with Hacac as the inhibitor, on Ru(0001) and on Si₃N₄", "precursor": "Ru(dmbd)(CO)₃ [tricarbonyl(2,3-dimethylbutadiene)ruthenium]", "inhibitor": "Hacac [acetylacetone (enol)]", "co-reactant": "H₂ [hydrogen]", "series": ["Selective deposition: each precursor, after Hacac [acetylacetone (enol)], on two surfaces. The first is bare Ru(0001), and the second is amorphous Si₃N₄ with 4.3 NH₂ and 4.3 NH per nm²", "Selective deposition: Ru(dmbd)(CO)₃ [tricarbonyl(2,3-dimethylbutadiene)ruthenium], after each inhibitor, on two surfaces. The first is bare Ru(0001), and the second is amorphous Si₃N₄ with 4.3 NH₂ and 4.3 NH per nm²"], "method": "Plane-wave PAW DFT, on periodic slabs. Learned potentials quenched any glass and proposed the poses and paths, and r²SCAN+rVV10 refined the lowest, so it gives the structures, bond lengths and charges. The other functionals' energies are single points on those structures, with hybrids only where the slab has a gap. A lower pose or path may exist, and only a few sorts of first reaction were searched. On a layer those were up to three sorts at what is left of the surface, and one attack on the inhibitor.", "known_errors": "Such calculations failed our test of whether they predict a measured selectivity. A kinetic rule, which we fixed beforehand, turned their energies into a call of growth on one surface, on the other, or with no selectivity. It was right for 22 of 50 published cases (44%), where always saying “no selectivity” is right for 25. Of the 25 selective cases it got 6 and had 3 backwards, and it called 9 of the other 25 selective. Where all the functionals agreed it was right for 19 of 38. On 24 further cases it got 11, as does that same guess. This tests the slabs, the energies and that rule together, and says nothing of any one energy's accuracy. The simpler comparisons of rates that are given here weren't tested themselves, and neither they nor the methods' agreement should be read as a forecast of whether or where a film grows. Each surface is one small, ideal patch, which is taken to stay as it is. A rate is that of the most reactive site that was found, however scarce, so a face with few such sites can seem as reactive as one with many. Steps, grain boundaries, dirt, later reactions, the precursor's decomposition in the gas and the growth of nuclei are left out, so a ratio of first steps' rates isn't a film's selectivity. This method's transition states missed our check against measurements: r²SCAN+rVV10 put 18 of 19, mostly of small molecules on silicon and metals, lower against the gas than experiments do, and was off by 0.38 eV on average (76% of their mean size, or 3.7 decades in a rate at 250 °C), and rev-vdW-DF2 by 0.30 eV (59%). A second check judged r²SCAN+rVV10's mean errors by pass marks that we fixed beforehand. Its measurements are mostly of small molecules, and its desorptions mostly of weakly bound ones, near 200 K. The 55 free-energy barriers to desorption from metals were 22% off, mostly too high, which passes, but is no better than guessing one value for all (rev-vdW-DF2 was 30% off, mostly too low, and misses). Without Au and Ag r²SCAN+rVV10's error is 32%, which would miss. The 31 on bare oxides and graphite were 18% off, which passes (rev-vdW-DF2 was 29% off, and misses). The 20 prefactors of desorption were 1.5 decades off, mostly too high, which only just passes, but is no better than guessing one value for all. The 16 free-energy barriers to a first reaction on metals were 26% off, mostly too low, which misses (rev-vdW-DF2 was 26% off, mostly too low, and misses). The 14 free-energy barriers to a layer's decomposition on metals were 51% off, mostly too high, which misses, and is no better than guessing one value for all (rev-vdW-DF2 was 50% off, and misses). The worst was four times too high, in a perfect layer that left its fragments no free site, and 3 more layers gave no value. The 10 chances that a precursor reacts at a collision were 4.2 decades off, too high in 8, which misses, and is no better than guessing one value for all (rev-vdW-DF2 was 4.0 decades off, too high in 8, and misses). About half of those references are our estimates from the dose that saturates a face, whereas the calculation is for its best site. The 12 chances that H₂ or CH₄ reacts at a collision with a metal were 1.6 decades off, too high in 12, which passes (rev-vdW-DF2 was 1.0 decades off, too high in 10, and passes). The 43 full layers' densities were 27% off, which misses. On metals the outcome was right for 42 of 43 molecules that react on heating, and 18 of 27 that leave whole, which misses. Another 5 of its slowest cases hadn't ended. No rate was checked for a precursor of Mo, Ru or Hf, on a native oxide, or for any precursor on a layer. The Si₃N₄ slab isn't in its lowest form. The values here count from the slab as it was prepared, unless they say otherwise.", "definitions": "Energies are electronic ones, in eV, with no zero-point term. A binding energy, a top and a reaction energy count from the surface and the molecule apart, and are negative where they lie lower. A reaction's top is its highest saddle, or what stands in for one, and its products may lie higher still. Its barrier is that top above the whole molecule's bound state, as it's given. No barrier was searched between that state and the gas or a path's start, so the desorption barrier is taken as the binding's size. A reaction's values are those of the site where its path was followed, and its product may lie lower at another. A table of the fastest reaction's rates takes each method's own fastest at each temperature. But on a layer each reaction's way in from the gas was followed too, and gives the top where it's the harder step. A layer's loss counts from the intact layer, with any co-reactant apart. It's that of one of the better-held molecules, so a weaker one may go sooner, and the last ones later. A method that has no value for it is given r²SCAN+rVV10's in the fates. Those and the uptakes are a freshly dosed layer's, before any co-reactant. A star marks what is bound to the surface, and ·H a molecule or ligand that has taken up a hydrogen.", "rates": {"about": "Rates are by transition-state theory, from each named method's energies on r²SCAN+rVV10's structures, with a value for each temperature. The spread is the range of the methods' logarithms. rev-vdW-DF2 and optB88-vdW are close kin, so their agreement shows little. Gases are ideal, with their translation, rigid rotation, symmetry number and spin. Calculated vibrations are r²SCAN+rVV10's harmonic ones, of the whole molecule and of the surface's light atoms that it engages. A small imaginary one counts as real, and any under 50 cm⁻¹ is raised to that. Estimated vibrations come from a rule of ours, which turns a gas's rigid motions into soft vibrations and is fitted to calculated ones, so their prefactors are only typical ones. On 919 calculated states, most of them outside that fit, it misses the free energy's thermal part by 12% on average (about 13-fold in a rate at 280 °C), and by far more with bulky ligands, so it's shifted to match a like calculated state where there is one. For a bulky precursor that is bonded or reacting on an insulator's layer, that shift instead comes from fits of ours to how tightly its structure is held, made on about 4,000 calculated states. With each face left out in turn, they miss those states' thermal part by 5% on average (about threefold in a rate at 250 °C). They're less sure in the most crowded states, and at a top that is no saddle. On a conductor's layer the same fits are used, and are less sure, since they were made on insulators. They're corrected there by half of their mean miss on the clean face, for that precursor or else for others. Every site is taken to cover 0.2 nm², to match the calculated one, to ignore its neighbours and to trap each molecule that strikes it while it's empty. Desorption follows from that by detailed balance. “At once” marks a constant over kT/h, about 10¹³ s⁻¹, where this theory fails and no spread is given. A reaction's rate is how fast an unreacted site is converted for good, if that were its only reaction. A product can fall back until its by-product leaves, or until a further step uses it up, which is assumed to take a second. Only the time that a site spends unreacted is counted, so a rate can exceed that step's. A reaction with no barrier, whose product lies below the bound molecule, is taken straight from the gas, with no wait as that molecule, so its rate is an upper limit. A layer's group that leaves as a molecule counts as lost only once it's in the gas. An H atom that splits off an arriving molecule on a metal is assumed not to return. The rate includes the wait for a molecule, so it can't exceed the collisions, and methods that all reach that limit may still differ on the barrier. Tunnelling, other conformers and a weakly bound molecule's free gliding are left out, so the spread isn't the whole error. These are single steps on an ideal face, and not rates of growth.", "celsius": [150, 250, 350], "pressures_Pa": {"precursor": 10, "inhibitor": 100, "co-reactant": 100}}, "surfaces": {"Ru(0001)": {"is": "bare Ru(0001)", "work_function_eV": {"r²SCAN+rVV10": 5.15}}, "Si₃N₄": {"is": "amorphous Si₃N₄ with 4.3 NH₂ and 4.3 NH per nm²", "note": "This is one patch of 1.2 nm² of one glass, whose sites differ from each other and from other patches'. Its top has tetrahedra that share an edge, which may be unusually reactive.", "slab's_band_edges_from_the_vacuum_eV": {"r²SCAN+rVV10": {"highest_filled": -4.53, "lowest_empty": -0.76}, "HSE06-D3(BJ)": {"highest_filled": -5.15, "lowest_empty": -0.75}}}}, "precursor_on_the_clean_surfaces": {"Ru(0001)": {"cell": "1.01 nm², 64 atoms before the gas, 3×3 k-points and 540 eV", "whole_molecule": {"held_by": "9 bonds between its C and the face's Ru, 3 bonds between its O and the face's Ru and 3 bonds between its Ru and the face's Ru", "shortest_distances_Å": {"its C to the face's Ru": 2.13, "its O to the face's Ru": 2.13, "its Ru to the face's Ru": 2.76}, "its_most_stretched_bond": "C–O, by 9%", "bader_charge_of_the_bound_molecule_e": -1.48, "binding_energy_eV": {"r²SCAN+rVV10": -4.14, "rev-vdW-DF2": -3.49, "optB88-vdW": -3.22, "spread": "0.92 eV (22%)"}, "vibrations": "calculated", "desorption": {"log10_prefactor_per_second_at_250_C": 20.8, "log10_rate_constant_per_second": {"r²SCAN+rVV10": [-28.4, -19.0, -12.6], "rev-vdW-DF2": [-20.7, -12.7, -7.4], "optB88-vdW": [-17.4, -10.1, -5.1], "spread": [11.0, 8.9, 7.5]}}}, "fastest_reaction_by_r²SCAN+rVV10_at_250_C": {"equation": "Ru(dmbd)(CO)₃ → Ru(dmbd)(CO)₂* + CO*", "doubts": ["Some of these results are doubtful; see the notes after them."], "sort": "scission of its Ru–CO bond", "bader_charge_of_the_gas's_atoms_at_its_end_e": -1.04, "vibrations": "calculated", "notes_on_the_results": {"doubts": ["No barrier was found on the path to its product, so its rate is an upper limit.", "Its reaction energy is that of a lower form of the product, to which no way was calculated."]}}, "other_reactions": [{"equation": "Ru(dmbd)(CO)₃ → C₉H₉O₃Ru* + H*, by C–H scission", "doubts": ["Some of these results are doubtful; see the notes after them."], "notes_on_the_results": {"doubts": ["In its product's settled form a further bond (Ru–C) is 43% longer than in the gas, and so has all but parted.", "Its reaction energy is that of a lower form of the product, to which no way was calculated."]}}]}, "Si₃N₄": {"cell": "1.16 nm², 105 atoms before the gas, 1×1 k-points and 540 eV", "doubts": ["Some of these results are doubtful; see the notes after them."], "whole_molecule": {"held_by": "no bond or hydrogen bond, going by distances", "shortest_distances_Å": {"its C to the face's H": 2.4}, "bader_charge_of_the_bound_molecule_e": -0.02, "binding_energy_eV": {"r²SCAN+rVV10": -0.78, "rev-vdW-DF2": -0.67, "optB88-vdW": -0.92, "HSE06-D3(BJ)": -0.88, "ωB97M-V": -0.84, "spread": "0.25 eV (32%)"}, "vibrations": "calculated", "desorption": {"log10_prefactor_per_second_at_250_C": 17.9, "log10_rate_constant_per_second": {"r²SCAN+rVV10": [9.8, 11.4, 12.4], "rev-vdW-DF2": [11.2, 12.5, "at once"], "optB88-vdW": [8.2, 10.1, 11.3], "HSE06-D3(BJ)": [8.6, 10.4, 11.6], "ωB97M-V": [9.1, 10.8, 11.9], "spread": [3.0, 2.4, null]}}}, "fastest_reaction_by_r²SCAN+rVV10_at_250_C": {"equation": "Ru(dmbd)(CO)₃ → Ru(dmbd)(CO)₂* + CO", "sort": "loss of its CO to the gas", "lengths_at_its_top_Å": {"Ru–C, parting": 1.86, "Ru–N, forming": 2.95}, "barrier_eV": {"rev-vdW-DF2": 1.71, "optB88-vdW": 1.68, "HSE06-D3(BJ)": 1.92, "ωB97M-V": 2.08}, "reaction_energy_with_the_by_product_in_the_gas_eV": {"r²SCAN+rVV10": 0.2, "rev-vdW-DF2": 0.27, "optB88-vdW": 0.02, "HSE06-D3(BJ)": 0.03, "ωB97M-V": -0.07, "spread": "0.34 eV (170%)"}, "desorption_barrier_of_the_by_product_eV": {"r²SCAN+rVV10": 0.16, "rev-vdW-DF2": 0.13, "optB88-vdW": 0.21, "HSE06-D3(BJ)": 0.18, "ωB97M-V": 0.16, "spread": "0.08 eV (50%)"}, "vibrations": "calculated", "log10_prefactor_per_second_at_250_C": 13.6}, "other_reactions": [{"equation": "Ru(dmbd)(CO)₃ → RuC₉H₁₀O₃(NH₂)*, with what it took from the face in brackets"}, {"equation": "N–H* + Ru(dmbd)(CO)₃ → N–Ru(CO)₃(dmbd·H)*", "notes_on_the_results": {"doubts": ["At 250 °C its product mostly falls back.", "A path with a saddle 0.88 eV lower was passed over, for its poorer product or its other stages."]}}], "notes_on_the_results": {"doubts": ["D3's coefficients for Ru switch near these structures, by a step of about 0.09 eV for each such atom, so HSE06-D3(BJ)'s values are less sure."]}}}, "inhibitor_on_the_clean_surfaces": {"Ru(0001)": {"cell": "1.01 nm², 64 atoms before the gas, 3×3 k-points and 540 eV", "whole_molecule": {"held_by": "4 bonds between its C and the face's Ru, 2 bonds between its O and the face's Ru and 1 bond between its H and the face's Ru", "shortest_distances_Å": {"its C to the face's Ru": 2.18, "its O to the face's Ru": 2.11, "its H to the face's Ru": 1.83}, "its_most_stretched_bond": "C–H, by 9%", "bader_charge_of_the_bound_molecule_e": -0.6, "binding_energy_eV": {"r²SCAN+rVV10": -2.17, "rev-vdW-DF2": -1.67, "optB88-vdW": -1.52, "spread": "0.65 eV (30%)"}, "vibrations": "calculated", "desorption": {"log10_prefactor_per_second_at_250_C": 20.0, "log10_rate_constant_per_second": {"r²SCAN+rVV10": [-6.1, -1.1, 2.3], "rev-vdW-DF2": [-0.2, 3.7, 6.3], "optB88-vdW": [1.5, 5.1, 7.5], "spread": [7.6, 6.2, 5.2]}}}, "fastest_reaction_by_r²SCAN+rVV10_at_250_C": {"equation": "Hacac → C₅H₇O₂* + H*, by C–H scission", "doubts": ["Some of these results are doubtful; see the notes after them."], "sort": "scission of one of its C–H bonds", "lengths_at_its_top_Å": {"C–H, parting": 1.39}, "bader_charge_of_the_gas's_atoms_at_its_end_e": -1.01, "barrier_eV": {"r²SCAN+rVV10": 0.03, "rev-vdW-DF2": 0.03, "optB88-vdW": 0.06, "spread": "0.03 eV"}, "vibrations": "calculated", "notes_on_the_results": {"doubts": ["Its reaction energy is that of a lower form of the product, to which no way was calculated."]}}, "log10_rate_of_the_fastest_reaction_per_site_per_second": {"r²SCAN+rVV10": [5.4, 5.4, 5.3], "rev-vdW-DF2": [5.4, 5.4, 5.3], "optB88-vdW": [5.4, 5.4, 5.3], "spread": [0.0, 0.0, 0.0]}, "other_reactions": [{"equation": "Hacac → acac* + H*, by O–H scission", "doubts": ["Some of these results are doubtful; see the notes after them."], "notes_on_the_results": {"doubts": ["Its reaction energy is that of a lower form of the product, to which no way was calculated."]}}]}, "Si₃N₄": {"cell": "1.16 nm², 105 atoms before the gas, 1×1 k-points and 540 eV", "whole_molecule": {"held_by": "2 hydrogen bonds between its O and the face's H", "shortest_distances_Å": {"its O to the face's H": 2.11}, "bader_charge_of_the_bound_molecule_e": 0.0, "binding_energy_eV": {"r²SCAN+rVV10": -0.72, "rev-vdW-DF2": -0.67, "optB88-vdW": -0.85, "HSE06-D3(BJ)": -0.76, "ωB97M-V": -0.76, "spread": "0.18 eV (25%)"}, "vibrations": "calculated", "desorption": {"log10_prefactor_per_second_at_250_C": 17.4, "log10_rate_constant_per_second": {"r²SCAN+rVV10": [10.2, 11.6, 12.5], "rev-vdW-DF2": [10.8, 12.0], "optB88-vdW": [8.6, 10.3, 11.4], "HSE06-D3(BJ)": [9.7, 11.2, 12.2], "ωB97M-V": [9.6, 11.1, 12.1]}}}, "fastest_reaction_by_r²SCAN+rVV10_at_250_C": {"equation": "NH₂* + Hacac → acac* + NH₃ (one of its paths)", "doubts": ["Its top is the highest structure on the lowest way through all that DFT's search calculated, and may be no true saddle.", "Some of these results are doubtful; see the notes after them."], "sort": "condensation of its O–H with the face's N–H group", "lengths_at_its_top_Å": {"O–H, parting": 1.83, "H–N, forming": 1.02, "Si–O, forming": 1.73}, "barrier_eV": {"r²SCAN+rVV10": 1.0, "rev-vdW-DF2": 1.08, "optB88-vdW": 1.03, "HSE06-D3(BJ)": 1.06, "ωB97M-V": 0.92, "spread": "0.16 eV (16%)"}, "reaction_energy_with_the_by_product_in_the_gas_eV": {"r²SCAN+rVV10": -0.43, "rev-vdW-DF2": -0.37, "optB88-vdW": -0.56, "HSE06-D3(BJ)": -0.5, "ωB97M-V": -0.58, "spread": "0.21 eV (49%)"}, "vibrations": "calculated", "log10_prefactor_per_second_at_250_C": 11.9, "notes_on_the_results": {"doubts": ["An approximate top stands in for its transition state, so its rate is rough."]}}, "log10_rate_of_the_fastest_reaction_per_site_per_second": {"r²SCAN+rVV10": [-5.2, -4.3, -3.7], "rev-vdW-DF2": [-6.7, -5.5, -4.7], "optB88-vdW": [-4.1, -3.4, -2.9], "HSE06-D3(BJ)": [-5.5, -4.5, -3.8], "ωB97M-V": [-3.7, -3.1, -2.6], "spread": [3.0, 2.4, 2.1]}, "other_reactions": [{"equation": "Hacac → acac* + H*, by O–H scission, opening one of the face's Si–N bonds", "notes_on_the_results": {"doubts": ["At 250 °C its product mostly falls back."]}}, {"equation": "NH₂* + Hacac → acac* + NH₃ (one of its paths)", "r²SCAN+rVV10": {"reaction_energy_with_the_by_product_in_the_gas_eV": -0.04, "the_same_with_the_product_settled_to_a_lower_form_which_the_rates_do_not_use_eV": -0.2}}]}}, "inhibitor_layers": {"Ru(0001)": {"form": "a layer of C₅H₇O₂ from Hacac, held by C–Ru and O–Ru bonds (Hacac → C₅H₇O₂* + ½ H₂)", "molecules_in_the_cell": 4, "molecules_per_nm2": 2.5, "height_Å": 4.5, "bonds_to_the_face": {"C–Ru": {"for_each_molecule": 3.0, "mean_Å": 2.25}, "O–Ru": {"for_each_molecule": 1.8, "mean_Å": 2.17}}, "share_of_the_face_hidden_from_above": 0.89, "widest_opening_from_above_Å": 1.5, "widest_opening_with_one_missing_Å": 3.9, "energy_of_adding_the_first_eV": {"r²SCAN+rVV10": -2.35, "rev-vdW-DF2": -1.91, "optB88-vdW": -1.8, "spread": "0.55 eV (23%)"}}, "Si₃N₄": {"form": "a layer of C₅H₇O₂ from Hacac, held by O–Si bonds, in place of some of the face's NH₂ (Hacac + NH₂* → C₅H₇O₂* + NH₃)", "molecules_in_the_cell": 4, "molecules_per_nm2": 3.4, "height_Å": 4.0, "bonds_to_the_face": {"O–Si": {"for_each_molecule": 1.0, "mean_Å": 1.68}}, "hydrogen_bonds": {"the face's N–H to its O": {"for_each_molecule": 1.0, "mean_Å": 2.02}}, "share_of_the_face_hidden_from_above": 0.93, "widest_opening_from_above_Å": 1.2, "widest_opening_with_one_missing_Å": 3.9, "face's_protons_left_in_the_cell": {"N–H": 7}, "energy_of_adding_the_first_eV": {"r²SCAN+rVV10": -0.43, "rev-vdW-DF2": -0.37, "optB88-vdW": -0.56, "HSE06-D3(BJ)": -0.5, "ωB97M-V": -0.58, "spread": "0.21 eV (49%)"}, "notes_on_the_results": {"doubts": ["By r²SCAN+rVV10 this form wouldn't be taken up in 100 s at 100 Pa and then stay for a second, between 100 and 300 °C, so the layer may not form."]}}}, "precursor_on_a_full_layer": {"Ru(0001)": {"cell": "1.57 nm², with 156 atoms in the slab and its layer, 2×2 k-points and a cutoff of 540 eV", "doubts": ["Some of these results are doubtful; see the notes after them."], "not_searched": ["The products of an attack at a lone pair of the inhibitor's O didn't keep their bonds as DFT relaxed them."], "whole_molecule": {"held_by": "no bond or hydrogen bond, going by distances", "shortest_distances_Å": {"its H to an inhibitor's H": 2.1}, "height_of_its_Ru_above_the_undisturbed_layer's_highest_heavy_atom_Å": 0.5, "bader_charge_of_the_bound_molecule_e": -0.01, "binding_energy_eV": {"r²SCAN+rVV10": -0.79, "rev-vdW-DF2": -0.66, "optB88-vdW": -0.94, "spread": "0.28 eV (35%)"}, "vibrations": "estimated", "desorption": {"log10_prefactor_per_second_at_250_C": 18.4, "log10_rate_constant_per_second": {"r²SCAN+rVV10": [10.4, 11.9, 13.0], "rev-vdW-DF2": [11.9, "at once", "at once"], "optB88-vdW": [8.6, 11.7]}}}, "fastest_reaction_by_r²SCAN+rVV10_at_250_C": {"equation": "Ru(dmbd)(CO)₃ → C₉H₉O₃Ru* + H*, by C–H scission", "doubts": ["Some of these results are doubtful; see the notes after them."], "sort": "scission of one of its C–H bonds", "lengths_at_its_top_Å": {"C–H, parting": 1.95}, "barrier_eV": {"r²SCAN+rVV10": 1.8, "rev-vdW-DF2": 1.83, "optB88-vdW": 1.94, "spread": "0.14 eV (8%)"}, "top_eV": {"r²SCAN+rVV10": 1.01, "rev-vdW-DF2": 1.17, "optB88-vdW": 1.0, "spread": "0.17 eV (17%)"}, "reaction_energy_eV": {"r²SCAN+rVV10": 0.42, "rev-vdW-DF2": 0.55, "optB88-vdW": 0.28, "spread": "0.27 eV (64%)"}, "vibrations": "estimated", "log10_prefactor_per_second_at_250_C": 12.4, "notes_on_the_results": {"doubts": ["By r²SCAN+rVV10 at 250 °C its H could return within a second, so its rate holds only if that H is carried off.", "Its saddle wasn't followed down to the reactants and the products.", "Its product has a RuC₉H₉O₃ with no bond to the face or the layer. Whether that would stay wasn't calculated.", "The single point of the reaction's top lies 0.05 eV below the run that made its structure, so the two are probably in different electronic states."]}}, "log10_rate_of_the_fastest_reaction_per_site_per_second": {"r²SCAN+rVV10": [-13.1, -11.0, -9.6], "rev-vdW-DF2": [-14.9, -12.5, -10.8], "optB88-vdW": [-13.0, -10.9, -9.5], "spread": [1.9, 1.6, 1.3]}, "notes_on_the_results": {"doubts": ["The whole precursor also has a lower state between the inhibitors. The rates don't wait in it, and so may be too high where it's cool."]}}, "Si₃N₄": "It isn't given here, since this layer isn't shown to stay at any of these temperatures, by any of the methods."}, "precursor_on_a_layer_with_one_molecule_missing": {"Ru(0001)": {"cell": "1.57 nm², with 142 atoms in the slab and its layer, 2×2 k-points and a cutoff of 540 eV", "doubts": ["Some of these results are doubtful; see the notes after them."], "whole_molecule": {"held_by": "bonding of its C to the face's Ru, bonding of its Ru to the face's Ru and bonding of its O to the face's Ru", "shortest_distances_Å": {"its C to the face's Ru": 1.93, "its Ru to the face's Ru": 2.65}, "height_of_its_Ru_above_the_undisturbed_layer's_highest_heavy_atom_Å": -0.4, "bader_charge_of_the_bound_molecule_e": -0.85, "binding_energy_eV": {"r²SCAN+rVV10": -1.04, "rev-vdW-DF2": -0.69, "optB88-vdW": -0.9, "spread": "0.35 eV (34%)"}, "vibrations": "estimated", "desorption": {"log10_prefactor_per_second_at_250_C": 20.4, "log10_rate_constant_per_second": {"r²SCAN+rVV10": [8.7, 10.9, 12.4], "rev-vdW-DF2": ["at once", "at once"], "optB88-vdW": [10.3, 12.3, "at once"]}}}, "fastest_reaction_by_r²SCAN+rVV10_at_250_C": {"equation": "Ru(dmbd)(CO)₃ → Ru(dmbd)(CO)₂* + CO*", "doubts": ["Some of these results are doubtful; see the notes after them."], "sort": "scission of its Ru–CO bond", "reaction_energy_eV": {"r²SCAN+rVV10": -3.39, "rev-vdW-DF2": -2.79, "optB88-vdW": -2.63, "spread": "0.76 eV (22%)"}, "vibrations": "estimated", "notes_on_the_results": {"doubts": ["No barrier was found on the path to its product, so its rate is an upper limit.", "That nothing hinders its way from the gas is the learned potential's finding alone.", "Its own way in had a hump, which isn't counted, since in the learned potential another pose gets to the face more easily. No path between the two was searched."]}}, "log10_rate_of_the_fastest_reaction_per_site_per_second": {"r²SCAN+rVV10": [4.2, 4.1, 4.1], "rev-vdW-DF2": [4.2, 4.1, 3.8], "optB88-vdW": [4.2, 4.1, 2.8], "spread": [0.0, 0.0, 1.3]}, "other_reactions": [{"equation": "Ru(dmbd)(CO)₃ → C₉H₉O₃Ru* + H*, by C–H scission", "doubts": ["Some of these results are doubtful; see the notes after them."], "r²SCAN+rVV10": {"reaction_energy_eV": -1.39}, "notes_on_the_results": {"doubts": ["The search moved inhibitors by up to 1.6 Å across the face, and the energies include that. No barrier to those moves was calculated, so the layer may block more than this shows."]}}], "notes_on_the_results": {"doubts": ["The search moved inhibitors by up to 2.2 Å across the face, and the energies include that. No barrier to those moves was calculated, so the layer may block more than this shows."]}}, "Si₃N₄": "It isn't given here, since this layer isn't shown to stay at any of these temperatures, by any of the methods."}, "comparison": {"about": "These are calculated steps on ideal slabs, and no forecast of whether or where a film grows, even where the methods agree. A rule that we built on such steps called 22 of 50 published cases of selective deposition rightly (44%), where always saying “no selectivity” gets 25. What follows comes from the same states as the rates above. The precursor's uptake is how often an empty site gains it for at least a second. Where the bound molecule stays that long, every collision is assumed to count, less any that a calculated saddle before that state turns back. Otherwise it's the collisions times the chance of its likeliest reaction that leaves its central atom there. It has a range where a product can fall back or carry that atom off, or where the whole molecule, if it ignored its neighbours, would fill most sites but leaves within a second, as the further step that uses that state up takes a second or no time. Where r²SCAN+rVV10 has a by-product leave within that second, its calculated exit is the further step, and gives no range. By our own criterion the inhibitor stays where a lone molecule takes the layer's form within 100 s at 100 Pa, and then can't return to the gas within a second. A form that loses an H to a metal, or an acidic one to a bare metallic nitride's N or a metal's adsorbed O (whose hop to the metal is assumed), stays instead unless it's over 0.2 eV uphill in free energy, with that H adsorbed or gone as H₂ at 0.1 Pa, and always where we lack the H's energy. The layer is then taken to be complete, unless heat removes one of its molecules, or takes one over the top of a scission on a metal (other than a β hydrogen's), within a second, which may only thin it, and the precursor then has no rate. Nor has it where a form that wouldn't last crosses such a top, or loses one of two fragments other than H, sooner than it returns to the gas. Otherwise, where no form stays the surface is taken to be clean, though a few molecules may still break there, and where only another form does, whose layer wasn't calculated, the precursor has no rate. A layer is full by our own cut-off on what a further molecule gains, and a missing molecule's site is as it was before the inhibitor came. Further bonds, cross-links and reactions of a molecule's leftover ligands are left out, and only a few sorts of loss were searched. A form that has given off a by-product is assumed not to return, though on a hydroxylated oxide it might, by taking a neighbouring OH's proton.", "the_inhibitor's_fate": {"Ru(0001)": {"note": "These leave out its decomposition, which has no calculated rate.", "r²SCAN+rVV10": ["stays unless it decomposes", "stays unless it decomposes", "stays unless it decomposes"], "rev-vdW-DF2": ["stays unless it decomposes", "stays unless it decomposes", "stays but may not fill its layer"], "optB88-vdW": ["stays unless it decomposes", "stays unless it decomposes", "stays but may not fill its layer"]}, "Si₃N₄": {"r²SCAN+rVV10": ["reacts too slowly to stay", "reacts too slowly to stay", "reacts too slowly to stay"], "rev-vdW-DF2": ["reacts too slowly to stay", "reacts too slowly to stay", "reacts too slowly to stay"], "optB88-vdW": ["reacts too slowly to stay", "reacts too slowly to stay", "reacts too slowly to stay"], "HSE06-D3(BJ)": ["reacts too slowly to stay", "reacts too slowly to stay", "reacts too slowly to stay"], "ωB97M-V": ["reacts too slowly to stay", "reacts too slowly to stay", "reacts too slowly to stay"]}}, "log10_of_the_precursor's_uptake_on_Ru(0001)_over_that_on_Si₃N₄": {"without the inhibitor": {"rev-vdW-DF2": [17.5, 15.0, 13.3], "optB88-vdW": [14.2, 12.3, 11.0]}}, "at_250_C": {"the inhibitor": "By r²SCAN+rVV10, on Ru(0001) the inhibitor stays unless it decomposes, and on Si₃N₄ it reacts too slowly to stay. On Ru(0001) no rate is given for the layer's loss by heat or H₂. On Si₃N₄ the inhibitor would react in about 10^4.3 s, so a longer dose or a slightly lower barrier would leave some of it. On Si₃N₄ the inhibitor's own barrier is rough, as its top is no saddle. The film's own surface is like Ru(0001), so in this model further doses of the inhibitor would fare on the film as they do there.", "without the inhibitor": "By r²SCAN+rVV10, on Ru(0001) the precursor binds by 4.1 eV and stays, and is assumed to be taken up at every collision, which is an upper limit, as any barrier on its way in is left out. On Si₃N₄ the precursor is taken up by reacting (Ru(dmbd)(CO)₃ → Ru(dmbd)(CO)₂* + CO), at under 10^-10 s⁻¹. Its calculated uptake is at least tenfold faster on Ru(0001) by all 3 methods."}}, "run_times": {"about": "Measured hours of all the calculations that this pair draws on, most of which other records share. A card is a GPU.", "programs": ["dft", "dft", "PET-MAD-S 1.6.0", "simple-dftd3 1.7"], "r²SCAN+rVV10": {"core_hours": 1863.8, "card_hours": 0.61}, "rev-vdW-DF2": {"core_hours": 350.36}, "optB88-vdW": {"core_hours": 335.06}, "HSE06-D3(BJ)": {"core_hours": 1.16, "card_hours": 0.17}, "ωB97M-V": {"core_hours": 2.97, "card_hours": 0.32}, "searches, and other runs": {"core_hours": 679.62, "card_hours": 0.33}}}